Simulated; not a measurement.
{"formula": "KH2PO4", "space_group": "Cc", "property": "spin–orbit splittings at the band edges", "method": {"name": "r²SCAN with spin–orbit coupling", "program": "dft", "known_error": "In our tests on 11 semiconductors with no atom heavier than tellurium, r²SCAN's split-off energies were typically 5% under the measured ones (in Carrier and Wei, arXiv:cond-mat/0403409), while its gaps are usually too narrow, and its spin splittings have had only one test against measurement (Sakano et al., arXiv:1205.3005)."}, "notes": ["The bands, and so the gap, were made self-consistent with spin–orbit coupling, with no atom moved.", "The remaining notes are on the crystal's structure and ground state.", "A real form can lie above another if it is made at high pressure or temperature. DFT can also misrank two forms, as r²SCAN puts rutile above anatase, and hcp Co above bcc.", "The gap in r²SCAN is typically 20 to 30% too narrow, by our tests."], "values": {"r²SCAN_gap_without_the_coupling_eV": 6.07, "r²SCAN_gap_with_the_coupling_eV": 6.07, "valence_top_at": "Γ", "conduction_bottom_at": "Γ", "valence_spin_splitting_meV": 0, "valence_spin_splitting_coefficient_α_eV_Å": "under 0.05", "conduction_spin_splitting_meV": 0, "conduction_spin_splitting_coefficient_α_eV_Å": "under 0.05"}, "measured": ["Measured on KH2PO4 (I-42d): band gap 6.95 eV (298 K).", "Measured on KH2PO4 (I-42d): optical gap 7.0 eV (approximate one-photon absorption edge)."], "structure": {"cell": {"a": 12.361, "b": 8.972, "c": 14.081, "beta": 91.83}, "sites": [["K", "4a", 0, 0.1073, 0], ["K", "4a", 0.0032, 0.3934, 0.4785], ["K", "4a", 0.2346, 0.3731, 0.2387], ["K", "4a", 0.2353, 0.1131, 0.7292], ["H", "4a", 0.1099, 0.1159, 0.3555], ["H", "4a", 0.122, 0.3517, 0.8678], ["H", "4a", 0.2407, 0.3862, 0.5598], ["H", "4a", 0.2603, 0.1251, 0.0385], ["H", "4a", 0.3634, 0.1361, 0.3754], ["H", "4a", 0.3728, 0.357, 0.8514], ["H", "4a", 0.4852, 0.3326, 0.18], ["H", "4a", 0.4962, 0.1252, 0.6646], ["P", "4a", 0.2474, 0.3597, 0.9833], ["P", "4a", 0.2477, 0.1625, 0.4916], ["P", "4a", 0.478, 0.0976, 0.2315], ["P", "4a", 0.4879, 0.3871, 0.7376], ["O", "4a", 0.0254, 0.2668, 0.6746], ["O", "4a", 0.0482, 0.2227, 0.1774], ["O", "4a", 0.0619, 0.4573, 0.8041], ["O", "4a", 0.0674, 0.0392, 0.3151], ["O", "4a", 0.1646, 0.2793, 0.9117], ["O", "4a", 0.1721, 0.2264, 0.4152], ["O", "4a", 0.1888, 0.4621, 0.0495], ["O", "4a", 0.2063, 0.0243, 0.5402], ["O", "4a", 0.2732, 0.2824, 0.571], ["O", "4a", 0.3013, 0.2247, 0.0381], ["O", "4a", 0.3341, 0.4399, 0.929], ["O", "4a", 0.3621, 0.1293, 0.4486], ["O", "4a", 0.37, 0.1401, 0.2719], ["O", "4a", 0.4029, 0.2951, 0.795], ["O", "4a", 0.435, 0.4854, 0.1838], ["O", "4a", 0.4576, 0.0256, 0.6534]], "relaxed_in": "r²SCAN", "starting_structure": "a calculated one from the Materials Project"}, "ground_state": {"method": "r²SCAN", "program": "dft", "energy_above_hull_meV_per_atom": 6, "magnetic_order": "none"}, "notes_on_the_results": {"notes": ["Without the coupling, neither edge is a threefold level that lies clear of the other bands, so no split-off energy is given.", "Spins at the valence edge: the band's two branches lie within 1 meV of each other. Near Γ they have no splitting that is linear in k, or one with a coefficient under 0.05 eV Å.", "Spins at the conduction edge: the band's two branches lie within 1 meV of each other. Near Γ they have no splitting that is linear in k, or one with a coefficient under 0.05 eV Å.", "The remaining notes are on the crystal's structure and ground state.", "The crystal lies 6 meV per atom above another structure of this formula, a measured one (COD 1008175) in space group Fdd2."]}, "run_times": {"this_property": ["r²SCAN+SOC single point with band energies (64 atoms, 16 k-points, with a search for the band edges over many further k-points): 2.4 min on 16 vCPUs (AMD EPYC)."]}}